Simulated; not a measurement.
{"formula": "Mn2Pd3O8", "space_group": "C2/m", "property": "relaxed structure and formation energy", "method": {"name": "r²SCAN+U (U = 1.7 eV on Mn)", "program": "dft", "known_error": "On oxides and halides with a U in our tests, it missed measured formation enthalpies by 0.03 eV per atom and volumes by 1% on average. Its competing phases and elements may have used any of our builds. Put on one zero, their energies agreed within 0.13 meV per atom in nine of ten, but about one magnetic run in fifty ended in another state."}, "notes": ["A learned potential took the relaxation's first steps, and DFT finished it. No distortion of lower symmetry was looked for, except any that an order of spins or orbitals brings, so the crystal may be unstable against one.", "The hull is built from a list of measured and predicted phases of these elements, in the same method. Most of those were relaxed by a learned potential and then loosely by DFT, which in a few left the potential's cell as it was.", "The energies of the metals with a U, and of O₂, F₂ and Cl₂, each have a shift that is fitted to measured formation enthalpies.", "A label such as Pd1 counts that element's sites, in the structure's order.", "The formation energy is relative to Mn's fitted energy, fcc Pd (ferromagnetic in r²SCAN, unlike the real metal; the moments lower that metal by about 10 meV per Pd atom) and O₂'s fitted energy.", "Our list of phases has no other structure of this formula, so none was compared.", "In our tests on oxides of divalent Mn or Ni, the gap in r²SCAN with a U was mostly too narrow, by up to 1.8 eV.", "r²SCAN+U can choose the wrong magnetic order, or give one to a crystal that really has none."], "structure": {"cell": {"a": 10.185, "b": 5.988, "c": 5.169, "beta": 104.13}, "sites": [["Mn", "4i", 0.2918, 0, 0.8887], ["Pd", "2a", 0, 0, 0], ["Pd", "4h", 0, 0.2523, 0.5], ["O", "4i", 0.1034, 0, 0.3825], ["O", "4i", 0.3948, 0, 0.6021], ["O", "8j", 0.1186, 0.2267, 0.8742]], "relaxed_in": "r²SCAN+U (U = 1.7 eV on Mn)", "before_relaxation": {"source": "a calculated one from the Alexandria database", "space_group": "C2/m", "cell": {"a": 10.272, "b": 6.107, "c": 5.267, "beta": 103.86}, "sites": [["Mn", "4i", 0.2932, 0, 0.8924], ["Pd", "2a", 0, 0, 0], ["Pd", "4h", 0, 0.2518, 0.5], ["O", "4i", 0.1031, 0, 0.3817], ["O", "4i", 0.3938, 0, 0.5993], ["O", "8j", 0.1186, 0.2254, 0.872]]}}, "values": {"formation_energy_eV_per_atom": -1.063, "energy_above_hull_meV_per_atom": 116, "band_gap_eV": 1.12, "gap_is_direct": false, "least_direct_gap_eV": 1.23, "density_g_per_cm3": 6.05, "volume_Å3_per_atom": 11.76, "magnetic_order": "antiferromagnetic", "kind_of_order_is_decided_in_this_method": true, "net_moment_μB_per_formula_unit": 0.0, "dimensions_of_bonding": 3, "is_polar": false, "nearest_neighbours_Å": {"Pd–O": 1.98, "Mn–O": 2.01}, "neighbours": {"Mn": "6 O (5 at 2.01 to 2.21 and 1 at 2.84 Å)", "Pd1": "6 O (2 at 2.00 and 4 at 2.03 Å) [PdO₆ octahedron, angles 84 to 96°]", "Pd2": "6 O (2 at 1.98 and 4 at 2.02 Å) [PdO₆ octahedron, angles 83 to 97°]", "O1": "3 Pd (1 at 2.00 and 2 at 2.02 Å) and 1 Mn at 2.84 Å", "O2": "2 Pd at 1.98 Å and 1 Mn at 2.01 Å", "O3": "2 Pd at 2.02 and 2.03 Å and 2 Mn at 2.11 and 2.21 Å"}, "shortest_distances_of_other_pairs_Å": {"Pd–Pd": 2.97, "Mn–Pd": 3.16, "Mn–Mn": 3.39}, "lowest_mixture_of_other_formulas": [{"formula": "MnO2", "space_group": "P4_2/mnm", "share_of_atoms": 0.462, "formation_energy_eV_per_atom": -1.836, "structure_is_from": "the Materials Project"}, {"formula": "Pd2O3", "space_group": "Cmmm", "share_of_atoms": 0.385, "formation_energy_eV_per_atom": -0.599, "structure_is_from": "OQMD"}, {"formula": "PdO", "space_group": "P4_2/mmc", "share_of_atoms": 0.154, "formation_energy_eV_per_atom": -0.66, "structure_is_from": "the Materials Project"}], "energy_above_that_mixture_meV_per_atom": 116}, "notes_on_the_results": {"notes": ["Through its 6 O, Mn shares edges with 2 Mn and 3 Pd, and corners with 7 Pd. Through its 6 O, Pd1 shares edges with 2 Mn and 4 Pd, and corners with 6 Mn. Through its 6 O, Pd2 shares edges with 2 Mn and 4 Pd, and corners with 4 Mn.", "Occupations of the d shells' natural orbitals, out of 1 for each spin, with U = 1.7 eV on Mn: Mn, majority 0.99 × 2, 0.98, 0.97 × 2 and minority 0.09, 0.08, 0.05, 0.04, 0.02.", "The band gap is indirect, from the zone-boundary point k = (0, 0, 0.5) to a point near k = (0.44, 0, −0.4). The least direct gap lies at a point near k = (0.23, 0.38, 0.3). Here k is in the reciprocal axes of the conventional cell."]}, "run_times": {"relaxation_and_ground_state": ["The learned potential PET-OMat, first guess at the structure, which DFT may not use (13 atoms): 8 s on 4 vCPUs (Intel Xeon).", "r²SCAN+U single point, 6 runs (13 atoms, spin-polarised): from 16 s (72 k-points) to 26 s (135 k-points, light settings) on 4 vCPUs (AMD EPYC), summing to 2.0 min.", "r²SCAN+U single point, 18 runs (spin-polarised): from 8 s (13 atoms, 150 k-points, light settings) to 30 s (52 atoms, 48 k-points, light settings) on 16 vCPUs (AMD EPYC), summing to 4.7 min.", "r²SCAN+U relaxation, 2 runs (13 atoms, spin-polarised): 13 s (72 k-points, 4 steps) and 23 s (135 k-points, 6 steps) on 16 vCPUs (AMD EPYC).", "r²SCAN+U single point with band energies, 3 runs (13 atoms, 297 k-points, spin-polarised): from 18 s (bands at 15 k-points) to 30 s (bands at 125 k-points) on 16 vCPUs (AMD EPYC), summing to 72 s.", "Together these used 1.9 vCPU-hours."]}}